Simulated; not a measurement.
{"formula": "MgMnRh2C", "space_group": "P4/mmm", "property": "plasma frequency and Fermi velocity", "method": {"name": "r²SCAN", "program": "The DFT code and BoltzTraP2 26.3.1", "known_error": "In our tests on 28 metals, its plasma frequencies missed the measured ones by 13% in the median and were mostly too high, most of all in the magnets Fe and FeSn, at 1.7 and 2.6 times the measured."}, "notes": ["BoltzTraP2 interpolated the bands from 165 irreducible k-points. The sums over the Fermi surface are at 300 K, without spin–orbit coupling. The plasma frequency is Drude's, unscreened. All electrons are taken to have one mean free path λ, which isn't calculated. Correlations that make electrons heavier are left out.", "These are the figures of the magnetic order that is given, and can change much with that order.", "The remaining notes are on the crystal's structure and ground state.", "r²SCAN can give a metal moments that are too large, or that the real one lacks, and can choose the wrong order."], "values": {"plasma_frequency_eV": 3.5, "rms_fermi_velocity_1e5_m_per_s": 3.68, "resistivity_times_mean_free_path_1e-16_ohm_m2": 15.9, "lowest_plasma_frequency_eV": 2.13, "highest_plasma_frequency_eV": 5.26, "resistivity_times_mean_free_path_along_best_axis_1e-16_ohm_m2": 7.33, "resistivity_times_mean_free_path_along_worst_axis_1e-16_ohm_m2": 38.1}, "structure": {"cell": {"a": 4.063, "c": 3.951}, "sites": [["Mg", "1a", 0, 0, 0], ["Mn", "1c", 0.5, 0.5, 0], ["Rh", "2e", 0, 0.5, 0.5], ["C", "1d", 0.5, 0.5, 0.5]], "relaxed_in": "r²SCAN", "starting_structure": "a calculated one from the Alexandria database"}, "ground_state": {"method": "r²SCAN", "program": "dft", "energy_above_hull_meV_per_atom": 80, "magnetic_order": "antiferromagnetic"}, "notes_on_the_results": {"notes": ["The plasma frequency is 2.13 eV in the ab plane and 5.26 along c, with a root mean square of 3.50. On their own k-mesh, these sums have 0.45 states per eV and atom at the Fermi level.", "The resistivity times λ is 38.1 × 10⁻¹⁶ Ω m² in the ab plane and 7.33 along c, with a harmonic mean of 15.9."]}, "run_times": {"this_property": ["r²SCAN single point with band energies, 3 runs (10 atoms, 648 k-points, spin-polarised): from 8 s (bands at 69 k-points) to 14 s (bands at 320 k-points) on 16 vCPUs (AMD EPYC), summing to 36 s.", "BoltzTraP2, band interpolation and Boltzmann transport, 2 runs (10 atoms, 10 bands): 8 s (69 irreducible k-points) and 9 s (165 irreducible k-points) on 4 vCPUs (AMD EPYC).", "Together these used 11 vCPU-minutes."]}}